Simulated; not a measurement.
{"formula": "BaAs2O6", "space_group": "C2/c", "property": "surface energy and band edges", "of": {"face": "(1 1 0)", "termination": "O, with Ba at 0.11 Å beneath it as cut"}, "method": {"name": "r²SCAN on a slab, with HSE06 for the band edges that are marked so", "program": "dft", "known_error": "In our tests on ten faces, ionisation energies were on average 0.4 eV off in HSE06 and 0.8 in r²SCAN, and up to 1.1 and 1.7 too low (MgO), and seven faces' affinities 0.3 and 0.4 eV off on average, and up to 0.9 and 1.2; the surface energy is untested."}, "notes": ["The cut breaks 12.8 Ba–O (2.81 to 2.85 Å) bonds per nm², for the two new faces together.", "The slab is bare and stoichiometric. A learned potential (PET-OMat) chose its cut and starting positions, from which r²SCAN relaxed it, with its middle held. A reconstruction may have been missed.", "The remaining notes are on the crystal's structure and ground state.", "A real form can lie above another if it is made at high pressure or temperature. DFT can also misrank two forms, as r²SCAN puts rutile above anatase, and hcp Co above bcc.", "The gap in r²SCAN is typically 20 to 30% too narrow, by our tests."], "structure": {"cell": {"a": 7.358, "b": 17.848, "c": 4.991, "beta": 128.47}, "sites": [["Ba", "4e", 0, 0.1442, 0.25], ["As", "4e", 0, 0.5344, 0.25], ["As", "4e", 0, 0.6878, 0.25], ["O", "8f", 0.1443, 0.2678, 0.6459], ["O", "8f", 0.1776, 0.4695, 0.6059], ["O", "8f", 0.1834, 0.3844, 0.0374]], "relaxed_in": "r²SCAN", "starting_structure": "a calculated one from the Materials Project", "slab": {"atoms": 54, "thickness_A": 16.4, "surface_cell": {"a": 4.99, "b": 9.65, "gamma": 76.3}}}, "values": {"surface_energy_J_per_m2": 0.51, "ionisation_energy_eV": 6.51, "electron_affinity_eV": 2.66, "ionisation_energy_hse06_eV": 7.31, "electron_affinity_hse06_eV": 2.31, "gap_at_face_eV": 3.85, "tensile_surface_stress_averaged_over_directions_N_per_m": 0.4, "outer_atoms_move_out_from_slab_middle_A": {"O": 0.17}}, "ground_state": {"method": "r²SCAN", "program": "dft", "energy_above_hull_meV_per_atom": 10, "magnetic_order": "none"}, "notes_on_the_results": {"notes": ["The remaining notes are on the crystal's structure and ground state.", "The crystal lies 10 meV per atom above another structure of this formula, one built by analogy with a form of SrAs₂O₆, in space group P6_3/mcm."]}, "run_times": {"this_property": ["The learned potential PET-OMat, first guess at the structure, which DFT may not use (18 atoms): 6 s on 4 vCPUs (AMD EPYC).", "The learned potential PET-OMat, screening and relaxations of candidate slabs, 4 runs: from 85 s (at most 128 atoms, 1 face) to 12 min (at most 128 atoms, 14 faces) on 16 vCPUs, summing to 21 min.", "r²SCAN relaxation in a fixed cell, 6 runs (cell with vacuum): from 17 s (36 atoms, 12 k-points, 6 steps) to 62 s (90 atoms, 6 k-points, 7 steps) on 16 vCPUs (AMD EPYC), summing to 3.2 min.", "r²SCAN single point, 7 runs (cell with vacuum): from 14 s (36 atoms, 20 k-points) to 41 s (90 atoms, 9 k-points) on 16 vCPUs (AMD EPYC), summing to 3.0 min.", "r²SCAN single point, 5 runs: from 18 s (18 atoms, 60 k-points) to 30 s (36 atoms, 6 k-points, cell with vacuum) on 4 vCPUs (AMD EPYC), summing to 2.0 min.", "r²SCAN single point with band energies, 3 runs (cell with vacuum): from 45 s (54 atoms, 15 k-points, bands at 22 k-points) to 80 s (54 atoms, 20 k-points, bands at 38 k-points) on 16 vCPUs (AMD EPYC), summing to 3.3 min.", "r²SCAN single point with band energies, 2 runs (18 atoms, bands at 1 k-point): 13 s (24 k-points) and 13 s (45 k-points) on 4 vCPUs (AMD EPYC).", "HSE06 single point (18 atoms, 24 k-points): 12 s on 16 vCPUs (AMD EPYC).", "HSE06 single point, 3 runs (cell with vacuum): from 5.6 min (36 atoms, 9 k-points) to 30 min (54 atoms, 4 k-points) on 16 vCPUs (AMD EPYC), summing to 43 min.", "Together these used 20 vCPU-hours.", "These runs were for 3 cuts of its faces together."]}}